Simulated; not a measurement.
{"formula": "Rb2NpO2F4", "space_group": "C2/m", "property": "orbital make-up of the electronic states", "method": {"name": "r²SCAN+U (U = 1 eV on Np), with Löwdin's projections of the states", "program": "dft", "known_error": "We haven't tested it with a U on an f shell, and without a U another choice of orbitals often changes a share by 10 to 60% of itself, and typically moves a centre by 0.1 eV, or by 0.3 for an early metal's d and 0.7 for a metal's p."}, "notes": ["The DFT code projects the states on free atoms' orbitals, made orthogonal by Löwdin's method, and our own script averages over energy, so counts and shares are approximate.", "A shell's centre is the mean energy of the middle 80% of its filled states, over all its element's atoms, and its marks are the means around their 10% and 90% points. Its count includes its share of the bonds, so a formally empty shell has one too.", "What a shell has below the lowest energy that is counted, as in the 2s bands of N, O and F, is left out, so its count can be short.", "Energies are from the valence-band top, and states are counted down to −12 eV, or −17 for Rb 4p. A shell may have gaps between its marks, so its centre is a mean and needn't be a level. Weight in a distant band can pull a mark far out, and the centre too.", "The U lowers the filled states of the shell that it acts on and raises the empty ones, so these figures depend on its size.", "In reality the 5f states of Np are much changed by spin–orbit coupling and by correlation, which are left out, so their figures are only a rough guide.", "The shares of the highest filled and the lowest empty state are means over any states that are degenerate with them. Those within 0.3 eV can differ, since a flatter band nearby can outweigh that state.", "The rest of the states lies in shells that aren't named, such as most elements' outer s, or in no orbital, as between the atoms. Most metals' empty p shells aren't projected on, so their neighbours' counts and shares take in part of that weight.", "The d shell of Np is wide enough to take in part of the neighbours' states, so its weight in the filled states can be too high.", "These states are calculated without spin–orbit coupling, which would split Rb 4p.", "The remaining notes are on the crystal's structure and ground state.", "The ground state's moments on neptunium are the spins alone, without the orbital moments that spin–orbit coupling brings. The real moments on neptunium, and their order, may be quite different, or they may vanish.", "With spin–orbit coupling a gap in r²SCAN+U is usually too narrow, so it needn't be nearer the real one than the gap without.", "r²SCAN+U can choose the wrong magnetic order, or give one to a crystal that really has none."], "caution": "The crystal's structure or ground state is in some doubt; see the notes after the results.", "structure": {"cell": {"a": 10.519, "b": 6.411, "c": 4.773, "beta": 91.93}, "sites": [["Rb", "4i", 0.3384, 0, 0.6976], ["Np", "2a", 0, 0, 0], ["O", "4i", 0.134, 0, 0.2399], ["F", "8j", 0.0924, 0.2529, 0.7764]], "relaxed_in": "r²SCAN+U (U = 1 eV on Np)", "starting_structure": "a calculated one, made by putting other elements into a structure from the Materials Project or the Crystallography Open Database and relaxing it with the learned potential PET-OMat"}, "values": {"filled_shells": {"Rb 4p": {"electrons_per_atom": 6.0, "centre_eV": -8.34, "lower_mark_eV": -8.5, "upper_mark_eV": -8.2}, "Np 6d": {"electrons_per_atom": 1.6, "centre_eV": -3.5, "lower_mark_eV": -4.5, "upper_mark_eV": -2.4}, "Np 5f": {"electrons_per_atom": 3.7, "centre_eV": -1.49, "lower_mark_eV": -3.1, "upper_mark_eV": 0.0}, "O 2p": {"electrons_per_atom": 4.4, "centre_eV": -2.34, "lower_mark_eV": -4.2, "upper_mark_eV": -1.3}, "F 2p": {"electrons_per_atom": 5.6, "centre_eV": -2.72, "lower_mark_eV": -3.8, "upper_mark_eV": -1.6}}, "shares_within_0.3_eV_of_the_valence_band_top_percent": {"Np 5f": 99}, "shares_within_0.3_eV_of_the_conduction_band_bottom_percent": {"Np 5f": 89, "F 2p": 10, "the rest": 2}, "shares_of_the_highest_filled_state_percent": {"Np 5f": 99, "F 2p": 1}, "shares_of_the_lowest_empty_state_percent": {"Np 5f": 89, "F 2p": 9, "the rest": 2}, "other_spins_edge_below_the_valence_band_top_eV": 0.47, "other_spins_edge_above_the_conduction_band_bottom_eV": 0.31, "top_and_bottom_have_opposite_spins": false}, "ground_state": {"method": "r²SCAN+U", "program": "dft", "energy_above_hull_meV_per_atom": 0, "magnetic_order": "ferromagnetic", "kind_of_order_is_decided_in_this_method": false}, "notes_on_the_results": {"notes": ["The highest energy at which Rb 4p holds most of the states is −8.17 eV, and the next band begins 4.10 eV above that.", "The remaining notes are on the crystal's structure and ground state.", "The magnetic order is undecided, since the lowest states are too close to rank with confidence.", "The electrons with a U may settle in several states, and this is the lowest that a search found in this cell."]}, "run_times": {"this_property": ["r²SCAN+U single point with density of states (9 atoms, 150 k-points, 1,200-point k-mesh for the density of states, spin-polarised): 31 s on 16 vCPUs (AMD EPYC)."]}}